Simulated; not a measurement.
{"series": "GaN with 8 Mg on cation sites and 8 Ti on cation sites, in a cell of 48 formula units, as a film", "what_changes": "the strain", "about": "These values are gathered from the members' own records, and the series may have further members that aren't given here. A pair of members is compared in the methods that have both. The methods disagree on it if two put it in opposite orders, each by more than any stated margin, and it's otherwise too close to tell if one is within that margin. Signs are counted likewise. A percentage is null where the mean size is within the margin. Agreement between methods doesn't show that they're right.", "quantities": [{"quantity": "the wurtzite phase's gap, in eV", "methods_and_checks": ["DFT, from structures that the learned potential PET-MAD proposed. Each semilocal functional has its own relaxations, and any other method is a single point on those of r²SCAN+rVV10. A film is a bulk cell, strained from its own composition's stress-free wurtzite phase. The gap counts a defect's level. The nearest checks against measurements follow. The HSE06 gap, against AlScN, AlBN, AlYN and ZnMgO films: 12% off on 13 values (mark 10%); the changes are 39% off; 7 of 8 go the right way. This missed our marks."], "members": [{"member": "-2%", "r²SCAN+rVV10": 1.74, "r²SCAN": 1.75, "PBEsol": 1.46, "LDA": 1.42, "HSE06": 2.63}, {"member": "0%", "r²SCAN+rVV10": 1.85, "r²SCAN": 1.86, "PBEsol": 1.57, "LDA": 1.54, "HSE06": 2.75}, {"member": "2%", "r²SCAN+rVV10": 1.92, "r²SCAN": 1.93, "PBEsol": 1.64, "LDA": 1.61, "HSE06": 2.82}], "agreement": {"margin": 0.03, "all methods": {"on_each_member's_sign": {"agree": 3, "disagree": 0}, "on_each_pair's_order": {"agree": 3, "disagree": 0}}, "r²SCAN against r²SCAN+rVV10": {"on_each_member's_sign": {"agree": 3, "disagree": 0}, "on_each_pair's_order": {"agree": 3, "disagree": 0}, "mean_difference": 0.01, "mean_absolute_difference_as_percent_of_the_mean_size": 0.5, "mean_absolute_difference_in_changes_between_members_as_percent_of_their_mean_size": 0.0}, "PBEsol against r²SCAN+rVV10": {"on_each_member's_sign": {"agree": 3, "disagree": 0}, "on_each_pair's_order": {"agree": 3, "disagree": 0}, "mean_difference": -0.28, "mean_absolute_difference_as_percent_of_the_mean_size": 15.2, "mean_absolute_difference_in_changes_between_members_as_percent_of_their_mean_size": 0.0}, "LDA against r²SCAN+rVV10": {"on_each_member's_sign": {"agree": 3, "disagree": 0}, "on_each_pair's_order": {"agree": 3, "disagree": 0}, "mean_difference": -0.313, "mean_absolute_difference_as_percent_of_the_mean_size": 17.1, "mean_absolute_difference_in_changes_between_members_as_percent_of_their_mean_size": 5.6}, "HSE06 against r²SCAN+rVV10": {"on_each_member's_sign": {"agree": 3, "disagree": 0}, "on_each_pair's_order": {"agree": 3, "disagree": 0}, "mean_difference": 0.897, "mean_absolute_difference_as_percent_of_the_mean_size": 48.8, "mean_absolute_difference_in_changes_between_members_as_percent_of_their_mean_size": 5.6}}}, {"quantity": "the barrier to uniform reversal by the layered hexagonal structure, in meV per formula unit", "methods_and_checks": ["DFT, from structures that the learned potential PET-MAD proposed. Each semilocal functional has its own relaxations, and any other method is a single point on those of r²SCAN+rVV10. A film is a bulk cell, strained from its own composition's stress-free wurtzite phase. A barrier is its top over the starting state, so it leaves out the larger climb from any lower structure on the way. Barriers have no measured values. The nearest checks against measurements follow, for r²SCAN+rVV10. The steepest slope of a uniform reversal's energy against its polarisation, in stress-free cells, against alloy films' coercive fields: 4.0 times as large on 9 values (mark 50%). This missed our marks. In clamped AlScN it's 6 times. Films switch by nuclei and moving walls. That slope's relative changes, against those of coercive fields: the changes are 39% off; 12 of 14 go the right way. This met our marks."], "members": [{"member": "-2%", "r²SCAN+rVV10": 497.4, "r²SCAN": 490.0, "PBEsol": 469.8, "LDA": 490.5, "HSE06": 497.5}, {"member": "0%", "r²SCAN+rVV10": 373.3, "r²SCAN": 375.7, "PBEsol": 351.8, "LDA": 363.2, "HSE06": 382.3}, {"member": "2%", "r²SCAN+rVV10": 266.7, "r²SCAN": 274.0, "PBEsol": 250.0, "LDA": 254.7, "HSE06": 279.7}], "agreement": {"margin": 2.0, "all methods": {"on_each_member's_sign": {"agree": 3, "disagree": 0}, "on_each_pair's_order": {"agree": 3, "disagree": 0}}, "r²SCAN against r²SCAN+rVV10": {"on_each_member's_sign": {"agree": 3, "disagree": 0}, "on_each_pair's_order": {"agree": 3, "disagree": 0}, "mean_difference": 0.767, "mean_absolute_difference_as_percent_of_the_mean_size": 1.5, "mean_absolute_difference_in_changes_between_members_as_percent_of_their_mean_size": 6.4}, "PBEsol against r²SCAN+rVV10": {"on_each_member's_sign": {"agree": 3, "disagree": 0}, "on_each_pair's_order": {"agree": 3, "disagree": 0}, "mean_difference": -21.9, "mean_absolute_difference_as_percent_of_the_mean_size": 5.8, "mean_absolute_difference_in_changes_between_members_as_percent_of_their_mean_size": 4.7}, "LDA against r²SCAN+rVV10": {"on_each_member's_sign": {"agree": 3, "disagree": 0}, "on_each_pair's_order": {"agree": 3, "disagree": 0}, "mean_difference": -9.67, "mean_absolute_difference_as_percent_of_the_mean_size": 2.5, "mean_absolute_difference_in_changes_between_members_as_percent_of_their_mean_size": 2.2}, "HSE06 against r²SCAN+rVV10": {"on_each_member's_sign": {"agree": 3, "disagree": 0}, "on_each_pair's_order": {"agree": 3, "disagree": 0}, "mean_difference": 7.37, "mean_absolute_difference_as_percent_of_the_mean_size": 1.9, "mean_absolute_difference_in_changes_between_members_as_percent_of_their_mean_size": 5.6}}}, {"quantity": "the barrier on the lowest free path found, in meV per formula unit", "methods_and_checks": ["DFT, from structures that the learned potential PET-MAD proposed. Each semilocal functional has its own relaxations, and any other method is a single point on those of r²SCAN+rVV10. A film is a bulk cell, strained from its own composition's stress-free wurtzite phase. A barrier is its top over the starting state, so it leaves out the larger climb from any lower structure on the way. On a free path the rows of atoms needn't reverse in step, so its barrier depends on the cell's size. The main method is r²SCAN+rVV10. The other methods have only the saddle that is highest in the main one. Barriers have no measured values. The nearest checks against measurements follow, for r²SCAN+rVV10. The steepest slope of a uniform reversal's energy against its polarisation, in stress-free cells, against alloy films' coercive fields: 4.0 times as large on 9 values (mark 50%). This missed our marks. In clamped AlScN it's 6 times. Films switch by nuclei and moving walls. That slope's relative changes, against those of coercive fields: the changes are 39% off; 12 of 14 go the right way. This met our marks."], "members": [{"member": "-2%", "r²SCAN+rVV10": 103.4, "r²SCAN": 97.6, "PBEsol": 96.1, "LDA": 103.1, "HSE06": 94.4}, {"member": "0%", "r²SCAN+rVV10": 95.2, "r²SCAN": 91.0, "PBEsol": 88.5, "LDA": 94.0, "HSE06": 89.2}, {"member": "2%", "r²SCAN+rVV10": 76.5, "r²SCAN": 72.6, "PBEsol": 71.1, "LDA": 75.7, "HSE06": 70.6}], "agreement": {"margin": 2.0, "all methods": {"on_each_member's_sign": {"agree": 3, "disagree": 0}, "on_each_pair's_order": {"agree": 3, "disagree": 0}}, "r²SCAN against r²SCAN+rVV10": {"on_each_member's_sign": {"agree": 3, "disagree": 0}, "on_each_pair's_order": {"agree": 3, "disagree": 0}, "mean_difference": -4.63, "mean_absolute_difference_as_percent_of_the_mean_size": 5.1, "mean_absolute_difference_in_changes_between_members_as_percent_of_their_mean_size": 7.1}, "PBEsol against r²SCAN+rVV10": {"on_each_member's_sign": {"agree": 3, "disagree": 0}, "on_each_pair's_order": {"agree": 3, "disagree": 0}, "mean_difference": -6.47, "mean_absolute_difference_as_percent_of_the_mean_size": 7.1, "mean_absolute_difference_in_changes_between_members_as_percent_of_their_mean_size": 7.1}, "LDA against r²SCAN+rVV10": {"on_each_member's_sign": {"agree": 3, "disagree": 0}, "on_each_pair's_order": {"agree": 3, "disagree": 0}, "mean_difference": -0.767, "mean_absolute_difference_as_percent_of_the_mean_size": 0.8, "mean_absolute_difference_in_changes_between_members_as_percent_of_their_mean_size": 3.3}, "HSE06 against r²SCAN+rVV10": {"on_each_member's_sign": {"agree": 3, "disagree": 0}, "on_each_pair's_order": {"agree": 3, "disagree": 0}, "mean_difference": -6.97, "mean_absolute_difference_as_percent_of_the_mean_size": 7.6, "mean_absolute_difference_in_changes_between_members_as_percent_of_their_mean_size": 11.5}}}, {"quantity": "the polarisation that reverses by the layered hexagonal structure, in μC/cm²", "methods_and_checks": ["DFT, from structures that the learned potential PET-MAD proposed. Each semilocal functional has its own relaxations, and any other method is a single point on those of r²SCAN+rVV10. A film is a bulk cell, strained from its own composition's stress-free wurtzite phase. The nearest checks against measurements follow, for r²SCAN+rVV10. The polarisation, against the remanent one of AlScN, AlBN, AlYN, AlGdN, GaScN and ZnMgO films: 7% off on 15 values (mark 10%); the changes are 37% off; 6 of 6 go the right way. This met our marks."], "members": [{"member": "-2%", "r²SCAN+rVV10": 136.0, "r²SCAN": 135.4, "PBEsol": 135.8, "LDA": 138.6}, {"member": "0%", "r²SCAN+rVV10": 127.3, "r²SCAN": 126.9, "PBEsol": 127.0, "LDA": 129.4}, {"member": "2%", "r²SCAN+rVV10": 118.8, "r²SCAN": 118.8, "PBEsol": 118.6, "LDA": 120.5}], "agreement": {"margin": 0.3, "all methods": {"on_each_member's_sign": {"agree": 3, "disagree": 0}, "on_each_pair's_order": {"agree": 3, "disagree": 0}}, "r²SCAN against r²SCAN+rVV10": {"on_each_member's_sign": {"agree": 3, "disagree": 0}, "on_each_pair's_order": {"agree": 3, "disagree": 0}, "mean_difference": -0.333, "mean_absolute_difference_as_percent_of_the_mean_size": 0.3, "mean_absolute_difference_in_changes_between_members_as_percent_of_their_mean_size": 3.5}, "PBEsol against r²SCAN+rVV10": {"on_each_member's_sign": {"agree": 3, "disagree": 0}, "on_each_pair's_order": {"agree": 3, "disagree": 0}, "mean_difference": -0.233, "mean_absolute_difference_as_percent_of_the_mean_size": 0.2, "mean_absolute_difference_in_changes_between_members_as_percent_of_their_mean_size": 0.6}, "LDA against r²SCAN+rVV10": {"on_each_member's_sign": {"agree": 3, "disagree": 0}, "on_each_pair's_order": {"agree": 3, "disagree": 0}, "mean_difference": 2.13, "mean_absolute_difference_as_percent_of_the_mean_size": 1.7, "mean_absolute_difference_in_changes_between_members_as_percent_of_their_mean_size": 5.2}}}]}